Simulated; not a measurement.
{"formula": "BaCoV2O8", "space_group": "P-3", "property": "orbital make-up of the electronic states", "method": {"name": "r²SCAN+U (U = 2.3 eV on Co and 1 eV on V), with Löwdin's projections of the states", "program": "our DFT code", "known_error": "In our tests on eleven compounds of Cr to Ni, VASP's U, which acts on other orbitals than our DFT code's, gave the d states 1 to 9 points more of the valence edge, in one made the lowest empty state another band's, and moved the d states' centre up by up to 0.4 eV and the anion's p down by up to 0.6 in the five where those were compared, while another choice of orbitals often changes a share by 10 to 60% of itself."}, "notes": ["Our DFT code projects the states on free atoms' orbitals, made orthogonal by Löwdin's method, and our own script averages over energy, so counts and shares are approximate.", "A shell's centre is the mean energy of the middle 80% of its filled states, over all its element's atoms, and its marks are the means around their 10% and 90% points. Its count includes its share of the bonds, so a formally empty shell has one too.", "What a shell has below the lowest energy that is counted, as in the 2s bands of N, O and F, is left out, so its count can be short.", "Energies are from the valence-band top, and states are counted down to −12 eV, or −17 for Ba 5p. A shell may have gaps between its marks, so its centre is a mean and needn't be a level. Weight in a distant band can pull a mark far out, and the centre too.", "The U lowers the filled states of the shell that it acts on and raises the empty ones, so these figures depend on its size.", "The shares of the highest filled and the lowest empty state are means over any states that are degenerate with them. Those within 0.3 eV can differ, since a flatter band nearby can outweigh that state.", "The rest of the states lies in shells that aren't named, such as most elements' outer s, or in no orbital, as between the atoms. Most metals' empty p shells aren't projected on, so their neighbours' counts and shares take in part of that weight.", "The empty d shell of Ba is projected on for the shares, and not for the counts.", "The d shell of Ba is wide enough to take in part of the neighbours' states, so its weight in the filled states can be too high.", "These states are calculated without spin–orbit coupling, which would split Ba 5p.", "The remaining notes are on the crystal's structure and ground state.", "In our tests on oxides, the gap in r²SCAN with a U missed measured ones by 0.5 eV on average, and was about as often too wide as too narrow.", "r²SCAN+U can choose the wrong magnetic order, or give one to a crystal that really has none."], "caution": "The crystal's structure or ground state is in some doubt; see the notes after the results.", "values": {"filled_shells": {"Ba 5p": {"electrons_per_atom": 5.9, "centre_eV": -10.03, "lower_mark_eV": -10.1, "upper_mark_eV": -9.4}, "Co 3d": {"electrons_per_atom": 6.8, "centre_eV": -3.47, "lower_mark_eV": -5.3, "upper_mark_eV": -0.6}, "V 3d": {"electrons_per_atom": 2.9, "centre_eV": -2.83, "lower_mark_eV": -4.6, "upper_mark_eV": -1.4}, "O 2p": {"electrons_per_atom": 4.8, "centre_eV": -2.02, "lower_mark_eV": -4.5, "upper_mark_eV": -0.3}}, "shares_within_0.3_eV_of_the_valence_band_top_percent": {"O 2p": 90, "Co 3d": 7, "V 3d": 1, "Ba 5d": 1, "the rest": 2}, "shares_within_0.3_eV_of_the_conduction_band_bottom_percent": {"Co 3d": 73, "O 2p": 18, "V 3d": 7, "the rest": 1}, "shares_of_the_highest_filled_state_percent": {"O 2p": 75, "Co 3d": 22, "V 3d": 2, "the rest": 2}, "shares_of_the_lowest_empty_state_percent": {"Co 3d": 73, "O 2p": 16, "V 3d": 9, "Ba 5d": 1, "the rest": 1}, "other_spins_edge_below_the_valence_band_top_eV": 0.11, "other_spins_edge_above_the_conduction_band_bottom_eV": 0.34, "top_and_bottom_have_opposite_spins": false}, "structure": {"cell": {"a": 5.106, "c": 7.211}, "sites": [["Ba", "1a", 0, 0, 0], ["Co", "1b", 0, 0, 0.5], ["V", "2d", "1/3", "2/3", 0.2891], ["O", "2d", "1/3", "2/3", 0.0595], ["O", "6g", 0.0417, 0.31, 0.3477]], "relaxed_in": "r²SCAN+U (U = 2.3 eV on Co and 1 eV on V)", "starting_structure": "a calculated one from the Alexandria database"}, "ground_state": {"method": "r²SCAN+U", "program": "our DFT code", "energy_above_hull_meV_per_atom": 83, "magnetic_order": "ferromagnetic", "kind_of_order_is_decided_in_this_method": false}, "notes_on_the_results": {"notes": ["The highest energy at which Ba 5p holds most of the states is −9.85 eV, and the next band begins 4.20 eV above that.", "The remaining notes are on the crystal's structure and ground state.", "The magnetic order is undecided, since the lowest states are too close to rank with confidence.", "The electrons with a U may settle in several states, and this is the lowest that a search found in this cell."]}, "run_times": {"this_property": ["Our DFT code, r²SCAN+U single point with density of states, 2 runs (12 atoms, 144 k-points, 1,352-point k-mesh for the density of states, spin-polarised): 34 to 35 s each on 16 vCPUs (AMD EPYC).", "Of these, the runs added for the analysis of the shells (methods run: r²SCAN+U) used 9.1 vCPU-minutes.", "Of these, the runs added for the analysis of the band edges (methods run: r²SCAN+U) used 9.3 vCPU-minutes.", "A calculation may also rest on runs that weren't added for it."]}}